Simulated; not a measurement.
{"formula": "TbFe2B2", "space_group": "I4/mmm", "property": "orbital make-up of the electronic states", "method": {"name": "r²SCAN, with Löwdin's projections of the states", "program": "our DFT code", "known_error": "In our tests on 61 crystals, our DFT code and VASP agreed within 0.05 eV on a centre and 1 point on a share nine times in ten, but another choice of orbitals often changes a share by 10 to 60% of itself, and typically moves a centre by 0.1 eV, or by 0.3 for an early metal's d and 0.7 for a metal's p."}, "notes": ["Our DFT code projects the states on free atoms' orbitals, made orthogonal by Löwdin's method, and our own script averages over energy, so counts and shares are approximate.", "A shell's centre is the mean energy of the middle 80% of its filled states, over all its element's atoms, and its marks are the means around their 10% and 90% points. Its count includes its share of the bonds, so a formally empty shell has one too.", "Energies are from the Fermi level, and states are counted down to −12 eV, or −17 for Tb 5d and B 2p. A shell may have gaps between its marks, so its centre is a mean and needn't be a level. Weight in a distant band can pull a mark far out, and the centre too.", "Densities of states are of both spins, and are converged to about 5%, except beside narrow peaks and in dips. Those at the Fermi level are averaged over about 0.1 eV, so beside a steep edge they take in its tail.", "The rest of the states lies in shells that aren't named, such as most elements' outer s, or in no orbital, as between the atoms. Most metals' empty p shells aren't projected on, so their neighbours' counts and shares take in part of that weight.", "The d shell of Tb is wide enough to take in part of the neighbours' states, so its weight in the filled states and at the Fermi level can be too high.", "The remaining notes are on the crystal's structure and ground state.", "Tb is calculated as trivalent, with its 4f electrons held in the core, so their moment and levels are left out. Its PAW file is pslibrary's, regenerated with an added f projector that was set by agreement with VASP.", "r²SCAN puts the magnetic metals Cr, Fe and Co too low in energy beside many of their compounds, so one that has been made can seem unstable, most of all where that element is among its competing phases.", "r²SCAN can give a metal moments that are too large, or that the real one lacks, and can choose the wrong order."], "caution": "The crystal's structure or ground state is in some doubt; see the notes after the results.", "structure": {"cell": {"a": 3.488, "c": 9.936}, "sites": [["Tb", "2a", 0, 0, 0], ["Fe", "4d", 0, 0.5, 0.25], ["B", "4e", 0, 0, 0.3602]], "relaxed_in": "r²SCAN", "starting_structure": "a calculated one from the Materials Project"}, "values": {"filled_shells": {"Tb 5d": {"electrons_per_atom": 2.1, "centre_eV": -3.27, "lower_mark_eV": -7.9, "upper_mark_eV": -0.5}, "Fe 3d": {"electrons_per_atom": 6.7, "centre_eV": -2.73, "lower_mark_eV": -5.0, "upper_mark_eV": -0.9}, "B 2p": {"electrons_per_atom": 2.6, "centre_eV": -3.22, "lower_mark_eV": -5.5, "upper_mark_eV": -1.2}}, "states_at_the_fermi_level_per_eV_per_atom": 0.42, "mean_states_per_eV_per_atom_in_ranges_from_the_fermi_level": {"−1.5 to 0 eV": 0.5, "−0.3 to 0 eV": 0.44, "0 to 0.3 eV": 0.5, "0 to 1.5 eV": 0.66}, "shares_at_the_fermi_level_percent": {"Fe 3d": 62, "Tb 5d": 21, "B 2p": 12, "the rest": 5}, "states_at_the_fermi_level_per_eV_per_atom_of_its_element": {"Tb 5d": 0.44, "Fe 3d": 0.65, "B 2p": 0.13}}, "ground_state": {"method": "r²SCAN", "program": "our DFT code", "energy_above_hull_meV_per_atom": 51, "magnetic_order_without_4f_moments": "antiferromagnetic", "kind_of_order_is_decided_in_this_method": false}, "notes_on_the_results": {"notes": ["Within 1.5 eV of the Fermi level the density of states, per eV and atom and averaged over about 0.1 eV, is highest (0.96) at the lower end of that range. Within 1.5 eV of the Fermi level it is lowest (0.35) at +0.85 eV.", "The remaining notes are on the crystal's structure and ground state.", "The magnetic order is undecided, since the lowest states are too close to rank with confidence."]}, "run_times": {"this_property": ["Our DFT code, r²SCAN single point with density of states (10 atoms, 400 k-points, 2,527-point k-mesh for the density of states, spin-polarised): 30 s on 16 vCPUs (AMD EPYC)."]}}